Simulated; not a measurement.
{"formula": "La3Cu3Al8", "space_group": "Immm", "property": "optical response and colour of a metal", "method": {"name": "r²SCAN", "program": "dft", "known_error": "In our tests on 21 metals, its reflectance near 633 nm missed the measured one by 4 percentage points in the median, but by 19 to 28 in copper, TiN and AuAl₂, and in an earlier test by 38 in VN."}, "notes": ["The spectrum is that of independent particles, without local fields or spin–orbit coupling. The free electrons' damping isn't calculated, but taken as 0.1 eV. The transitions between bands are smeared by 0.1 eV, and their lifetimes, which would smooth peaks and dips, are left out.", "A reflectance is a flat surface's at normal incidence, and the colour is that of its mirror reflection in daylight. They and ε are means over polarisations. The film is free-standing and has that mean ε, and the sunlight is AM1.5G. The sphere is far smaller than the wavelength, and a value for a range is a mean over photon energy.", "r²SCAN puts the filled d bands of Cu too high, so any transitions from them begin too low, in a true metal by some tenths of an eV. r²SCAN misplaces the f levels of La, so the transitions from or to them are unreliable.", "The lowest plasmon is taken as the first energy at which ε₁ rises through zero with an ε₂ under 2, or under 5 if that zero is sharp. The strongest peak of energy loss can lie far higher. Over 8 eV ε₁ often grazes zero, so the plasmon can be many eV wide, and another zero could have counted. Its energy hasn't been tested against measurement."], "structure": {"cell": {"a": 4.418, "b": 10.044, "c": 12.563}, "sites": [["La", "2a", 0, 0, 0], ["La", "4i", 0, 0, 0.3135], ["Cu", "2d", 0.5, 0, 0.5], ["Cu", "4h", 0, 0.2243, 0.5], ["Al", "8l", 0, 0.2863, 0.1158], ["Al", "8l", 0, 0.3608, 0.3363]], "relaxed_in": "r²SCAN", "starting_structure": "a calculated one from the Alexandria database"}, "values": {"unscreened_plasma_energy_of_free_electrons_eV": 2.85, "least_unscreened_plasma_energy_over_polarisations_eV": 2.2, "polarisation_of_plasmon_and_onset": "along b", "lowest_plasmon_eV": 13.28, "interband_onset_eV": null, "reflectance_percent": {"450 nm": 62, "550 nm": 59, "633 nm": 59, "650 nm": 60}, "permittivity_at_633_nm": {"ε1": -0.38, "ε2": 29}, "interband_ε2": {"0.5 eV": 49, "0.75 eV": 43, "1 eV": 34, "1.25 eV": 33, "1.5 eV": 29, "2 eV": 28, "3 eV": 14, "5 eV": 8.2}, "plasmonic_quality_−ε1/ε2_at_633_nm": 0.01, "colour_CIELAB": {"L*": 82, "a*": 1, "b*": -2, "C*": 2}, "sunlight_absorbed_by_an_opaque_piece_percent": 40, "daylight_through_a_10_nm_film_percent": 16, "width_of_hyperbolic_range_eV": 0.0, "absorption_of_a_small_sphere_in_water_um2_per_um3": {"400 to 700 nm": 12, "700 to 1350 nm": 4.0}, "mean_interband_ε2_from_800_to_2500_nm": 37}, "ground_state": {"method": "r²SCAN", "program": "dft", "energy_above_hull_meV_per_atom": 114, "magnetic_order": "none"}, "notes_on_the_results": {"notes": ["The free electrons' plasma energy is 2.85 eV (3.0 along a, 3.2 along b and 2.2 along c). The plasmon is given for light polarised along b, where the crystal conducts best. That polarisation's ε₁ first rises through zero at 0.88 eV, but with an ε₂ of 39 that is too damped to count as a plasmon. The lowest zero that is sharp, or has little loss, is the plasmon at 13.28 eV.", "For light polarised along b, the ε₂ of the transitions between bands is already over 1 at 0.3 eV, the lowest energy that is looked at, so no onset is given. A clear window, in which it stays under 1 just above the plasmon, is looked for only where the plasmon lies under 5 eV.", "At 633 nm, by axis, ε is 2.0 + 29i along a, −1.3 + 23i along b and −1.9 + 34i along c. Depending on the polarisation, it reflects 59% along a, 57% along b and 63% along c, a contrast of 6 points.", "The absorption of a small sphere of it in water has no strong, clear peak between 0.5 and 5 eV, but rises to 65 μm² per μm³ by 5 eV. The sphere's plasmon needs ε₁ near −3.5 and a small ε₂.", "From 0.3 eV, the lowest energy that is looked at, to 0.88 eV, ε₁ is negative for one polarisation and positive for another, and that is the widest of several such stretches. But to count as hyperbolic it has to be larger in size than ε₂ in both, and no such range is 0.05 eV wide. Within that stretch it comes nearest at 0.42 eV, where ε is −32 + 69i along a, −26 + 72i along b and 24 + 51i along c."]}, "run_times": {"this_property": ["r²SCAN single point with independent-particle optics (14 atoms, 288 k-points, 144-point k-mesh for the optics, 176 bands, k·p interpolation between the k-points): 53 s on 16 vCPUs (AMD EPYC)."]}}